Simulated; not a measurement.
{"formula": "Rb2Pd(NO2)2Cl2", "space_group": "Cmce", "property": "band gap", "method": {"name": "HSE06, without phonons or spin–orbit coupling, but for the values that name the coupling", "program": "dft", "known_error": "We have no test on such crystals, and in our tests on nine compounds of Pd, Pt or Ir without moments, none an oxide, fluoride or chloride, HSE06 missed the measured gap by 0.3 eV on average, either way."}, "notes": ["If this gap lies between the filled and the empty d levels of Pd, excitations within that shell can absorb light far below it.", "HSE06's band edges were sought on its k-mesh, at points where the ground state's bands lie at or near their edges, and where its own levels pointed to a narrower gap. So a place that symmetry doesn't fix is usually taken from those bands, and is only rough.", "Coordinates of k are in the reciprocal axes of the conventional cell."], "structure": {"cell": {"a": 15.186, "b": 7.646, "c": 7.745}, "sites": [["Rb", "8d", 0.3632, 0, 0], ["Pd", "4a", 0, 0, 0], ["N", "8d", 0.1332, 0, 0], ["Cl", "8f", 0, 0.2146, 0.2151], ["O", "16g", 0.1741, 0.104, 0.9075]], "relaxed_in": "r²SCAN", "starting_structure": "a measured one from the Crystallography Open Database"}, "values": {"band_gap_eV": 3.21, "gap_type": "indirect", "valence_top_at": "zone-boundary point k = (1, 0, 0)", "conduction_bottom_at": "near k = (0, 0.33, 0)", "least_direct_gap_eV": 3.29, "least_direct_gap_at": "near k = (0, 0.15, 0.11)", "band_gap_with_spin_orbit_eV": 3.19}, "ground_state": {"method": "r²SCAN", "program": "dft", "energy_above_hull_meV_per_atom": 48, "band_gap_eV": 1.98, "magnetic_order": "none"}, "notes_on_the_results": {"notes": ["The gap with spin–orbit coupling is HSE06's, less the 0.02 eV that the coupling takes from the gap in r²SCAN on this structure."]}, "run_times": {"this_property": ["HSE06 single point with band energies (22 atoms, 3×3×3 k-mesh, bands at 9 k-points): 40 s on 16 vCPUs (AMD EPYC).", "r²SCAN+SOC single point with band energies (22 atoms, 3×3×3 k-mesh, with a search for the band edges over many further k-points): 17 s on 16 vCPUs (AMD EPYC).", "Together these used 15 vCPU-minutes.", "Of these, the runs added for a study of the band edges with spin–orbit coupling (methods run: r²SCAN+SOC) used 4.5 vCPU-minutes.", "A calculation may also rest on runs that weren't added for it."]}}